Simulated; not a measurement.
{"formula": "LiIrTl2H6", "space_group": "P-3m1", "property": "orbital make-up of the electronic states", "method": {"name": "r²SCAN, with Löwdin's projections of the states", "program": "our DFT code", "known_error": "In our tests on 61 crystals, our DFT code and VASP agreed within 0.05 eV on a centre and 1 point on a share nine times in ten, but another choice of orbitals often changes a share by 10 to 60% of itself, and typically moves a centre by 0.1 eV, or by 0.3 for an early metal's d and 0.7 for a metal's p."}, "notes": ["Our DFT code projects the states on free atoms' orbitals, made orthogonal by Löwdin's method, and our own script averages over energy, so counts and shares are approximate.", "A shell's centre is the mean energy of the middle 80% of its filled states, over all its element's atoms, and its marks are the means around their 10% and 90% points. Its count includes its share of the bonds, so a formally empty shell has one too.", "Energies are from the valence-band top, and states are counted down to −12 eV, or −17 for Tl 6s and Tl 6p. A shell may have gaps between its marks, so its centre is a mean and needn't be a level. Weight in a distant band can pull a mark far out, and the centre too.", "The shares of the highest filled and the lowest empty state are means over any states that are degenerate with them. Those within 0.3 eV can differ, since a flatter band nearby can outweigh that state.", "The rest of the states lies in shells that aren't named, such as most elements' outer s, or in no orbital, as between the atoms. Most metals' empty p shells aren't projected on, so their neighbours' counts and shares take in part of that weight.", "These states are calculated without spin–orbit coupling, which would split Ir 5d and Tl 6p.", "The remaining notes are on the crystal's structure and ground state.", "The gap in r²SCAN is typically 20 to 30% too narrow, by our tests."], "values": {"filled_shells": {"Ir 5d": {"electrons_per_atom": 8.0, "centre_eV": -2.07, "lower_mark_eV": -4.8, "upper_mark_eV": -0.4}, "Tl 6s": {"electrons_per_atom": 1.9, "centre_eV": -3.78, "lower_mark_eV": -6.1, "upper_mark_eV": -0.5}, "Tl 6p": {"electrons_per_atom": 0.9, "centre_eV": -2.97, "lower_mark_eV": -6.4, "upper_mark_eV": -0.9}, "H 1s": {"electrons_per_atom": 1.2, "centre_eV": -3.2, "lower_mark_eV": -6.3, "upper_mark_eV": -0.8}}, "shares_within_0.3_eV_of_the_valence_band_top_percent": {"Ir 5d": 35, "H 1s": 33, "Tl 6s": 24, "Tl 6p": 6, "the rest": 2}, "shares_within_0.3_eV_of_the_conduction_band_bottom_percent": {"Tl 6p": 59, "Ir 5d": 21, "H 1s": 10, "Tl 6s": 6, "the rest": 5}, "shares_of_the_highest_filled_state_percent": {"H 1s": 59, "Tl 6s": 33, "Tl 6p": 6, "the rest": 2}, "shares_of_the_lowest_empty_state_percent": {"Tl 6p": 57, "Ir 5d": 25, "H 1s": 7, "Tl 6s": 7, "the rest": 4}}, "structure": {"cell": {"a": 5.557, "c": 5.008}, "sites": [["Li", "1a", 0, 0, 0], ["Ir", "1b", 0, 0, 0.5], ["Tl", "2d", "1/3", "2/3", 0.2466], ["H", "6i", 0.1421, 0.8579, 0.693]], "relaxed_in": "r²SCAN", "starting_structure": "a calculated one, made by putting other elements into a structure from the Materials Project or the Crystallography Open Database and relaxing it with the learned potential PET-OMat"}, "ground_state": {"method": "r²SCAN", "program": "our DFT code", "energy_above_hull_meV_per_atom": 8, "magnetic_order": "none"}, "run_times": {"this_property": ["Our DFT code, r²SCAN single point with density of states (10 atoms, 5×5×5 k-mesh, 1,584-point k-mesh for the density of states): 8 s on 16 vCPUs (Intel Xeon)."]}}